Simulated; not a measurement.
{"material": "amorphous SiO₂/largely crystalline HfO₂ with an oxide layer of 75% Sc and 25% Y", "family": "dipole layers between amorphous silica and largely crystalline hafnia", "design": {"dopant": "Y", "codopant": "Sc", "share": 75}, "added_cations_1e14_per_cm2": {"Sc": 5.44, "Y": 1.81}, "method": "Learned potentials made this structure. NEP89 quenched the two films, and PET-MAD relaxed them, and then, with every mass set to 25 u, melted the middle of the stack at 5000 K, held it at 3200 K for 4.5 ps, cooled it to 1400 K in 9 ps and then to 100 K, and relaxed it. r²SCAN at 500 eV (PAW, Γ point, dipole correction) then relaxed it for up to 12 steps, towards 0.12 eV/Å. Atoms tagged 0 stayed where the potentials put them, and those tagged 2 moved as one body. The undoped stacks' and crystalline oxides' values were calculated beforehand in the DFT code, with the same PAW files. A threshold shift is the vacuum step of a blank, which is the same stack with a layer of HfO₂, less this stack's.", "check_against_measurements": "This method missed its check: for six elements, differences between mean shifts were 0.32 V off, where 0.25 was allowed and predicting no change gives 0.44. That supports a large change's direction, and not its size. The other quantities are unchecked. Measured with Sc alone, in other stacks: −0.05 V for a whole film of its oxide, with fixed charge taken out (Adachi et al., ECS Transactions 11(4), 157, 2007). Measured with Y alone, in other stacks: −0.14 V for 0.1 nm of its oxide, and −0.22 V for 0.7 nm (Zheng et al., IEEE Transactions on Electron Devices, 2022).", "limits": "There is no silicon channel, gate metal or fixed charge, and the layer was put at the interface by hand. The potentials have no explicit long-range electrostatics. PET-MAD's energies favour large dipoles more than r²SCAN's do, so it probably exaggerates differences between layers. The slab's free faces can set its gap. The melt's height is fixed by an assumed volume for each oxide, which the added thickness mostly repeats.", "note": "This is one small glass. Its step scatters from glass to glass by 0.6 to 1.2 V, depending on the layer, so only the mean of many is a prediction. A state's shares are as the DFT code divides it among the atoms, and another division would give other shares.", "zero_of_the_shifts": "The blank only adds HfO₂ to HfO₂, which should shift nothing, yet its vacuum step lies 0.26 ± 0.05 V from that of the stack with no layer, for an unknown cause. So the zero of these shifts is unsure by about that much, and those from the blank were mostly more negative than the measured ones. This layer's mean shift is negative from the blank and positive from the stack with no layer, so the calculation doesn't show which way it moves a threshold.", "threshold_shift_of_all_cells_V": {"mean": -0.136, "standard_error": 0.066, "cells": 128, "mean_from_the_stack_with_no_layer": 0.129}, "r2SCAN": {"vacuum_step_hafnia_less_silica_eV": -1.241, "slab_gap_eV": 3.714, "highest_filled_state_shares": {"O": 0.95, "Si": 0.0, "Hf": 0.05, "Sc": 0.0, "Y": 0.0}, "lowest_empty_state_shares": {"O": 0.25, "Si": 0.01, "Hf": 0.03, "Sc": 0.71, "Y": 0.0}, "threshold_shift_V": -0.583, "largest_force_left_eV_per_angstrom": 0.101, "dopants": {"Sc": {"effective_coordination_number": 4.38, "oxygen_bond_angstrom": 2.057, "share_of_its_oxygens_on_Si": 0.35, "share_of_its_oxygens_on_Hf": 0.57}, "Y": {"effective_coordination_number": 4.24, "oxygen_bond_angstrom": 2.202, "share_of_its_oxygens_on_Si": 0.56, "share_of_its_oxygens_on_Hf": 0.33}}, "Si_O_Si_bridges": 42, "oxygens_on_one_Si": 12, "O_O_bonds": 0}, "structure_from_the_learned_potentials": {"cell_angstrom": [10.5, 10.5, 29.0], "elements": "O Si O O O O O O Si Si O O O Si O O O Si O O Si O O O Si Si O Si Si Si Si O O O O O O Si Si O Si O Si O O O O O Si Si O O O Si O O O Si O O Si O Si O O Si Si O O O O O Hf O O O Hf O O O O O O O O O Hf O Hf O O O O O O O Hf O O O O O Hf O Hf O O O Hf O Hf Hf Hf O O O Hf O Hf Hf O O O Hf Hf O Hf O Hf O O Hf O O O Hf O Hf Hf Hf O Hf O O Sc O Sc O O O Sc O O O Y Sc Y O O Sc Sc O O O", "tags": "11000011000111110101000110110001100010001001010111000100100101010110100021211122221122221212212211122111121222221212111121122122212211111212211111111111111111111111", "positions_angstrom": [[0.491, 4.092, 12.274], [0.851, 1.042, 9.436], [7.84, 9.416, 5.824], [8.157, 5.403, 7.614], [1.144, 0.239, 6.071], [3.814, 4.537, 5.812], [7.063, 9.08, 10.491], [6.523, 0.988, 9.962], [5.002, 1.686, 6.347], [2.759, 5.348, 6.774], [5.724, 2.92, 5.601], [8.866, 8.652, 12.65], [4.48, 9.755, 10.0], [3.419, 8.682, 16.671], [6.795, 6.762, 13.632], [4.306, 8.586, 15.304], [7.448, 3.324, 9.122], [9.926, 5.145, 11.524], [1.737, 1.59, 8.193], [3.931, 4.767, 15.025], [8.158, 5.497, 5.986], [0.932, 2.723, 5.873], [3.029, 6.828, 6.193], [9.358, 4.715, 10.076], [3.13, 9.738, 10.897], [9.995, 9.21, 8.877], [9.679, 8.611, 10.326], [0.565, 2.447, 12.133], [6.322, 9.556, 6.39], [4.019, 7.942, 6.808], [8.679, 4.283, 8.664], [5.118, 5.71, 10.205], [2.568, 8.312, 11.325], [1.177, 5.092, 6.673], [6.14, 9.698, 8.008], [0.122, 8.522, 5.828], [3.483, 0.048, 12.264], [4.744, 5.787, 8.67], [5.435, 4.437, 6.055], [9.903, 0.354, 8.926], [7.32, 5.806, 12.441], [5.652, 0.36, 5.73], [0.051, 3.935, 6.451], [7.764, 6.747, 11.185], [9.838, 3.474, 7.846], [5.073, 3.141, 10.299], [8.956, 8.503, 7.864], [1.848, 0.045, 10.237], [2.592, 0.728, 13.42], [6.116, 2.396, 9.285], [4.578, 7.365, 8.245], [5.369, 8.294, 5.977], [9.338, 4.465, 5.497], [8.301, 8.295, 11.164], [8.583, 6.984, 5.586], [2.973, 9.179, 6.718], [0.153, 6.512, 11.475], [1.333, 9.26, 6.675], [5.412, 1.902, 7.892], [3.598, 4.585, 12.147], [9.041, 8.372, 6.242], [4.138, 7.528, 17.686], [1.845, 1.586, 6.574], [9.894, 1.936, 13.119], [5.596, 4.886, 7.618], [4.911, 4.463, 11.257], [6.038, 9.981, 9.607], [3.397, 1.702, 6.164], [1.239, 10.348, 13.812], [3.217, 5.222, 8.357], [0.969, 8.95, 8.232], [6.674, 5.241, 5.357], [6.508, 7.702, 23.217], [3.318, 2.187, 17.238], [10.464, 5.963, 23.59], [8.668, 4.1, 17.903], [8.092, 9.229, 17.42], [9.23, 2.386, 20.063], [2.406, 9.459, 23.638], [5.211, 9.451, 23.587], [2.724, 4.204, 21.814], [0.005, 4.215, 21.627], [1.712, 0.342, 19.113], [8.978, 0.592, 17.853], [2.407, 5.954, 23.631], [7.98, 0.705, 21.826], [6.506, 0.702, 23.214], [7.652, 9.456, 23.643], [10.044, 4.075, 19.39], [0.011, 0.706, 21.63], [1.871, 8.351, 16.5], [10.456, 2.466, 23.581], [2.73, 0.704, 21.822], [9.426, 7.522, 17.644], [5.261, 7.696, 21.629], [7.983, 7.709, 21.833], [3.561, 0.75, 18.919], [1.746, 5.608, 16.751], [0.441, 2.522, 18.148], [5.254, 4.201, 21.621], [2.4, 2.458, 23.632], [6.168, 2.98, 18.148], [5.225, 0.201, 15.426], [9.116, 9.569, 15.437], [1.847, 3.506, 17.152], [0.013, 7.72, 21.638], [1.1, 3.541, 15.198], [7.977, 4.21, 21.82], [3.845, 5.953, 22.104], [7.648, 2.456, 23.632], [9.095, 5.959, 22.117], [1.257, 4.208, 23.21], [2.648, 6.186, 18.477], [5.26, 0.698, 21.626], [9.499, 9.5, 19.889], [5.21, 5.947, 23.582], [5.368, 7.775, 19.496], [9.359, 5.6, 15.671], [10.208, 7.681, 19.538], [7.872, 5.847, 17.255], [5.205, 2.454, 23.579], [3.932, 10.143, 17.189], [4.208, 9.454, 19.872], [1.262, 7.709, 23.22], [1.257, 0.708, 23.215], [1.568, 7.628, 19.215], [3.846, 9.455, 22.109], [7.652, 5.952, 23.641], [9.09, 2.459, 22.107], [7.014, 8.611, 18.953], [10.462, 9.467, 23.601], [3.841, 2.455, 22.103], [3.913, 4.564, 17.886], [6.43, 5.888, 18.878], [6.438, 4.995, 16.191], [7.6, 2.01, 17.054], [8.973, 2.293, 15.571], [6.502, 4.203, 23.209], [10.333, 0.829, 19.375], [9.099, 9.459, 22.121], [2.731, 7.707, 21.825], [5.202, 4.21, 19.416], [4.036, 2.484, 19.941], [9.327, 5.928, 19.961], [2.404, 4.689, 13.748], [1.369, 6.511, 14.067], [0.572, 6.874, 15.894], [2.021, 2.152, 12.788], [0.423, 2.138, 10.559], [6.092, 2.095, 15.608], [4.911, 3.521, 16.345], [6.411, 9.943, 14.114], [8.754, 5.007, 12.748], [1.423, 4.655, 19.028], [5.279, 6.558, 15.223], [9.691, 3.922, 14.622], [0.896, 8.109, 12.56], [3.578, 1.046, 14.63], [6.683, 0.119, 16.956], [7.712, 8.584, 14.321], [10.021, 0.682, 14.707], [7.145, 7.712, 16.225], [6.255, 4.633, 12.186], [4.06, 6.028, 19.998]]}, "structure_after_r2SCAN": {"cell_angstrom": [10.5, 10.5, 29.0], "elements": "O Si O O O O O O Si Si O O O Si O O O Si O O Si O O O Si Si O Si Si Si Si O O O O O O Si Si O Si O Si O O O O O Si Si O O O Si O O O Si O O Si O Si O O Si Si O O O O O Hf O O O Hf O O O O O O O O O Hf O Hf O O O O O O O Hf O O O O O Hf O Hf O O O Hf O Hf Hf Hf O O O Hf O Hf Hf O O O Hf Hf O Hf O Hf O O Hf O O O Hf O Hf Hf Hf O Hf O O Sc O Sc O O O Sc O O O Y Sc Y O O Sc Sc O O O", "tags": "11000011000111110101000110110001100010001001010111000100100101010110100021211122221122221212212211122111121222221212111121122122212211111212211111111111111111111111", "positions_angstrom": [[0.515, 4.105, 12.246], [0.851, 1.041, 9.428], [7.84, 9.416, 5.824], [8.157, 5.403, 7.614], [1.144, 0.239, 6.071], [3.814, 4.537, 5.812], [7.053, 9.069, 10.484], [6.542, 0.981, 9.955], [5.002, 1.686, 6.347], [2.759, 5.348, 6.774], [5.724, 2.92, 5.601], [8.889, 8.613, 12.606], [4.472, 9.776, 9.95], [3.47, 8.695, 16.53], [6.803, 6.761, 13.556], [4.346, 8.604, 15.159], [7.448, 3.324, 9.122], [9.958, 5.157, 11.489], [1.737, 1.59, 8.193], [3.956, 4.78, 14.946], [8.158, 5.497, 5.986], [0.932, 2.723, 5.873], [3.029, 6.828, 6.193], [9.364, 4.714, 10.063], [3.142, 9.742, 10.868], [9.995, 9.21, 8.877], [9.68, 8.604, 10.311], [0.595, 2.463, 12.079], [6.322, 9.556, 6.39], [4.019, 7.942, 6.808], [8.679, 4.283, 8.664], [5.135, 5.703, 10.196], [2.605, 8.312, 11.297], [1.177, 5.092, 6.673], [6.14, 9.698, 8.008], [0.122, 8.522, 5.828], [3.523, 0.065, 12.214], [4.744, 5.787, 8.67], [5.435, 4.437, 6.055], [9.903, 0.354, 8.926], [7.338, 5.794, 12.383], [5.652, 0.36, 5.73], [0.051, 3.935, 6.451], [7.77, 6.727, 11.117], [9.838, 3.474, 7.846], [5.071, 3.125, 10.28], [8.956, 8.503, 7.864], [1.826, 0.034, 10.246], [2.64, 0.764, 13.361], [6.124, 2.386, 9.279], [4.578, 7.365, 8.245], [5.369, 8.294, 5.977], [9.338, 4.465, 5.497], [8.298, 8.278, 11.129], [8.583, 6.984, 5.586], [2.973, 9.179, 6.718], [0.188, 6.518, 11.408], [1.333, 9.26, 6.675], [5.412, 1.902, 7.892], [3.618, 4.581, 12.108], [9.041, 8.372, 6.242], [4.21, 7.522, 17.515], [1.845, 1.586, 6.574], [9.932, 1.929, 13.051], [5.596, 4.886, 7.618], [4.931, 4.446, 11.23], [6.038, 9.983, 9.601], [3.397, 1.702, 6.164], [1.294, 10.384, 13.765], [3.217, 5.222, 8.357], [0.969, 8.95, 8.232], [6.674, 5.241, 5.357], [6.595, 7.69, 23.07], [3.381, 2.182, 17.12], [10.551, 5.952, 23.443], [8.733, 4.098, 17.772], [8.162, 9.235, 17.33], [9.299, 2.375, 19.915], [2.493, 9.448, 23.491], [5.298, 9.439, 23.44], [2.812, 4.192, 21.667], [0.092, 4.203, 21.48], [1.795, 0.354, 18.983], [9.064, 0.59, 17.71], [2.494, 5.942, 23.484], [8.068, 0.693, 21.679], [6.594, 0.691, 23.067], [7.74, 9.444, 23.496], [10.116, 4.067, 19.249], [0.098, 0.695, 21.483], [1.92, 8.373, 16.379], [10.544, 2.455, 23.434], [2.818, 0.693, 21.675], [9.503, 7.521, 17.51], [5.348, 7.685, 21.482], [8.07, 7.698, 21.686], [3.642, 0.745, 18.79], [1.774, 5.622, 16.629], [0.518, 2.519, 18.02], [5.341, 4.189, 21.474], [2.488, 2.447, 23.485], [6.236, 2.98, 18.028], [5.291, 0.211, 15.313], [9.184, 9.543, 15.34], [1.924, 3.51, 17.038], [0.1, 7.709, 21.491], [1.148, 3.544, 15.097], [8.064, 4.199, 21.674], [3.932, 5.942, 21.957], [7.735, 2.444, 23.485], [9.182, 5.948, 21.97], [1.344, 4.196, 23.063], [2.713, 6.188, 18.328], [5.347, 0.686, 21.479], [9.572, 9.49, 19.728], [5.297, 5.935, 23.435], [5.429, 7.762, 19.355], [9.4, 5.61, 15.56], [10.291, 7.67, 19.401], [7.921, 5.847, 17.143], [5.293, 2.443, 23.432], [3.997, 10.141, 17.062], [4.278, 9.439, 19.726], [1.35, 7.698, 23.073], [1.344, 0.696, 23.068], [1.645, 7.624, 19.075], [3.933, 9.443, 21.962], [7.74, 5.94, 23.494], [9.178, 2.448, 21.96], [7.081, 8.596, 18.846], [10.55, 9.456, 23.454], [3.928, 2.443, 21.956], [3.974, 4.56, 17.743], [6.482, 5.88, 18.742], [6.487, 4.998, 16.074], [7.66, 2.005, 16.946], [9.03, 2.29, 15.478], [6.59, 4.192, 23.062], [10.411, 0.825, 19.234], [9.186, 9.448, 21.974], [2.818, 7.695, 21.678], [5.257, 4.202, 19.276], [4.103, 2.484, 19.802], [9.402, 5.921, 19.817], [2.412, 4.718, 13.694], [1.38, 6.53, 13.984], [0.584, 6.902, 15.803], [2.058, 2.17, 12.71], [0.434, 2.171, 10.51], [6.176, 2.096, 15.501], [4.972, 3.518, 16.203], [6.47, 9.952, 14.008], [8.781, 5.024, 12.703], [1.5, 4.65, 18.897], [5.293, 6.567, 15.151], [9.735, 3.925, 14.54], [0.906, 8.127, 12.494], [3.65, 1.107, 14.546], [6.744, 0.11, 16.847], [7.739, 8.568, 14.266], [10.065, 0.682, 14.646], [7.185, 7.715, 16.138], [6.291, 4.604, 12.136], [4.117, 6.021, 19.854]]}, "run_times": ["melt and quench of 2 cells with the learned potential PET-MAD, 64 runs (164 atoms): 3,015 to 5,520 s each on 4 vCPUs (AMD EPYC, Intel Xeon).", "r²SCAN relaxation, 128 runs (164 atoms): 101 to 997 s each on 16 vCPUs (AMD EPYC, Intel Xeon).", "HSE06 single point, 4 runs (164 atoms): 421 to 898 s each on 16 vCPUs (AMD EPYC, Intel Xeon)."]}